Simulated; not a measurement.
{"formula": "CaBi2TiO6", "space_group": "R3", "property": "band gap under pressure", "method": {"name": "r²SCAN, from cells of slightly less and more volume with the shape and atoms relaxed, at 0 K", "program": "dft", "known_error": "In our tests of r²SCAN on nine mostly stiff crystals without moments, the gap's dE/d ln V was on average 1.0 eV from the measured one and its dE/dP 7 meV per GPa, though a soft crystal's error per GPa can be many times that."}, "notes": ["The slopes leave out spin–orbit coupling, which can change them.", "The remaining notes are on the crystal's structure and ground state.", "With spin–orbit coupling a gap in r²SCAN is usually too narrow, so it needn't be nearer the real one than the gap without."], "values": {"gap_slope_with_pressure_meV_per_GPa": -31.0, "gap_slope_with_log_volume_eV": 2.3, "least_direct_gap_slope_with_log_volume_eV": 1.51, "hydrostatic_bulk_modulus_GPa": 74.1}, "structure": {"cell": {"a": 5.793, "c": 14.543}, "sites": [["Ca", "3a", 0, 0, 0], ["Bi", "3a", 0, 0, 0.2214], ["Bi", "3a", 0, 0, 0.7144], ["Ti", "3a", 0, 0, 0.5031], ["O", "9b", 0.031, 0.7545, 0.6047], ["O", "9b", 0.0951, 0.3396, 0.1125]], "relaxed_in": "r²SCAN", "starting_structure": "a calculated one from the Alexandria database"}, "ground_state": {"method": "r²SCAN", "program": "dft", "energy_above_hull_meV_per_atom": 64, "band_gap_eV": 3.34, "band_gap_with_spin_orbit_eV": 2.82, "magnetic_order": "none"}, "notes_on_the_results": {"notes": ["With 2% less and more volume (steps of 0.02 in ln V), and the shape and atoms relaxed, the pressure changes by +1.61 and −1.35 GPa, which is a bulk modulus of 74.1 GPa. Each 1% of volume changes a by 0.17% and c by 0.65%.", "The r²SCAN gap changes by −42 meV when squeezed and by +50 meV when stretched, so dE/d ln V is 2.30 eV and dE/dP is −31.0 meV per GPa.", "The least direct gap changes by −31 meV when squeezed and by +30 meV when stretched, so its dE/d ln V is 1.51 eV and its dE/dP is −20.4 meV per GPa.", "The remaining notes are on the crystal's structure and ground state.", "Without spin–orbit coupling, a wide gap in r²SCAN of an oxide of Bi is typically within about 10% of the measured edge of absorption."]}, "run_times": {"this_property": ["r²SCAN relaxation in a fixed cell, 5 runs (10 atoms, 320 k-points): from 12 s (4 steps) to 20 s (7 steps) on 16 vCPUs (AMD EPYC), summing to 78 s.", "r²SCAN single point with band energies, 3 runs (10 atoms, 4×4×4 k-mesh): from 8 s to 9 s (both of those: bands at 47 k-points) on 4 vCPUs (AMD EPYC), summing to 25 s.", "Together these used 22 vCPU-minutes."]}}